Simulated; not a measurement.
{"formula": "Na5Ho4Si4O16F", "space_group": "I-4", "property": "elastic stiffness", "method": {"name": "r²SCAN, from the stresses under strains of about 1% with the atoms relaxed, at 0 K", "program": "our DFT code", "known_error": "In our tests of r²SCAN on semiconductors and insulators without moments, the bulk modulus was typically 6% from the measured one (167 crystals), and the shear modulus 4%, mostly too high (57)."}, "notes": ["The constants are the independent ones, in Voigt's notation, with x along a and y in the plane of a and b.", "The first three moduli are a polycrystal's, as Hill's means of Reuss's and Voigt's bounds, and they give the sound speeds and the Debye temperature. The hydrostatic bulk modulus is a single crystal's, in the limit of zero pressure. The minimum conductivity is Cahill's estimate of what vibrations alone would carry in the same solid fully disordered, at high temperature, and isn't the crystal's.", "An elastically stable crystal can still have unstable vibrations.", "With 4f held in the core, any softening from those electrons' order or their response to a strain is left out. In our tests on 19 such crystals of trivalent lanthanides, eight of them elements, the bulk modulus was typically 4% from the measured one.", "The remaining notes are on the crystal's structure and ground state.", "Ho is calculated as trivalent, with its 4f electrons held in the core, so their moment and levels are left out. Its PAW file is pslibrary's, regenerated with an added f projector that was set by agreement with VASP.", "The gap in r²SCAN is usually too narrow, but the 4f levels that are left out, above all Pr's and Tb's, can really lie inside a wide gap, and make the real one narrower still."], "structure": {"cell": {"a": 11.491, "c": 5.382}, "sites": [["Na", "2a", 0, 0, 0], ["Na", "8g", 0.0892, 0.3947, 0.4903], ["Ho", "8g", 0.1153, 0.8182, 0.4757], ["Si", "8g", 0.1041, 0.2469, 0.9886], ["O", "8g", 0.0333, 0.2063, 0.7412], ["O", "8g", 0.0489, 0.1852, 0.2331], ["O", "8g", 0.1102, 0.3878, 0.0169], ["O", "8g", 0.2036, 0.7629, 0.0693], ["F", "2b", 0, 0, 0.5]], "relaxed_in": "r²SCAN", "starting_structure": "a calculated one from the Materials Project"}, "values": {"bulk_modulus_GPa": 121, "shear_modulus_GPa": 57.2, "young_modulus_GPa": 148, "poisson_ratio": 0.3, "elastically_stable": true, "elastic_constants_GPa": {"C11": 192, "C12": 88.2, "C13": 76.5, "C33": 228, "C44": 57.0, "C66": 51.9, "C16": -7.8}, "density_g_per_cm3": 5.43, "hydrostatic_bulk_modulus_GPa": 121, "bulk_modulus_bounds_GPa": [121, 122], "shear_modulus_bounds_GPa": [56.5, 57.9], "universal_anisotropy_index": 0.13, "bulk_over_shear_modulus": 2.12, "young_moduli_along_x_y_z_GPa": [140, 140, 187], "linear_compressibilities_along_x_y_z_per_TPa": [2.91, 2.91, 2.43], "longitudinal_sound_speed_km_per_s": 6.03, "transverse_sound_speed_km_per_s": 3.24, "mean_sound_speed_km_per_s": 3.62, "debye_temperature_K": 473, "minimum_lattice_thermal_conductivity_W_per_m_K": 1.3}, "ground_state": {"method": "r²SCAN", "program": "our DFT code", "energy_above_hull_meV_per_atom": 0, "magnetic_order_without_4f_moments": "none"}, "run_times": {"this_property": ["Our DFT code, r²SCAN relaxation in a fixed cell for the elastic constants, 5 runs (30 atoms, 48 k-points): from 20 s (4 steps) to 50 s (5 steps) on 16 vCPUs (AMD EPYC), summing to 2.9 min."]}}